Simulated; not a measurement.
{"material": "amorphous SiO₂/largely crystalline HfO₂ with an oxide layer of Ba, at 3.6×10¹⁴ cations/cm²", "family": "thinner and thicker dipole layers between amorphous silica and largely crystalline hafnia", "design": {"dopant": "Ba", "codopant": null, "share": 50, "cations": 4}, "added_cations_1e14_per_cm2": {"Ba": 3.63}, "method": "Learned potentials made this structure. NEP89 quenched the two films, and PET-MAD relaxed them, and then, with every mass set to 25 u, melted the middle of the stack at 5000 K, held it at 3200 K for 4.5 ps, cooled it to 1400 K in 9 ps and then to 100 K, and relaxed it. r²SCAN at 500 eV (PAW, Γ point, dipole correction) then relaxed it for up to 12 steps, towards 0.12 eV/Å. Atoms tagged 0 stayed where the potentials put them, and those tagged 2 moved as one body. The undoped stacks' and crystalline oxides' values were calculated beforehand in the DFT code, with the same PAW files. A threshold shift is the vacuum step of a blank, which is the same stack with a layer of HfO₂, less this stack's. The blank's layer has as many cations as this one. What HSE06 adds to the blank is taken from a blank with eight. No cell was tested for whether bonds still join the silica to the hafnia.", "check_against_measurements": "At this dose the method failed its check. With La, Al and Y, mean shifts from the blank were 0.165 V off, where predicting no shift gives 0.166, though the three came out in the measured order. From the stack with no layer, which wasn't the check's zero, they were 0.05 V off. The measured values were interpolated or scaled from other doses, and the other elements and quantities are unchecked at this one. No measured shift was compared for Ba.", "limits": "There is no silicon channel, gate metal or fixed charge, and the layer was put at the interface by hand. The potentials have no explicit long-range electrostatics. PET-MAD's energies favour large dipoles more than r²SCAN's do, so it probably exaggerates differences between layers. The slab's free faces can set its gap. The melt's height is fixed by an assumed volume for each oxide, which the added thickness mostly repeats.", "note": "This is one small glass. Its step scatters from glass to glass by 0.6 to 1.2 V, depending on the layer, so only the mean of many is a prediction. A state's shares are as the DFT code divides it among the atoms, and another division would give other shares.", "zero_of_the_shifts": "The blank only adds HfO₂ to HfO₂, which should shift nothing, yet its vacuum step lies 0.21 ± 0.05 V from that of the stack with no layer, for an unknown cause. So the zero of these shifts is unsure by about that much, and those from the blank were mostly more negative than the measured ones.", "threshold_shift_of_all_cells_V": {"mean": -0.871, "standard_error": 0.087, "cells": 127, "mean_from_the_stack_with_no_layer": -0.658}, "r2SCAN": {"vacuum_step_hafnia_less_silica_eV": -1.039, "slab_gap_eV": 3.919, "highest_filled_state_shares": {"O": 0.94, "Si": 0.04, "Hf": 0.0, "Ba": 0.02}, "lowest_empty_state_shares": {"O": 0.39, "Si": 0.0, "Hf": 0.61, "Ba": 0.0}, "threshold_shift_V": 0.119, "largest_force_left_eV_per_angstrom": 0.109, "dopants": {"Ba": {"effective_coordination_number": 6.23, "oxygen_bond_angstrom": 2.703, "share_of_its_oxygens_on_Si": 0.73, "share_of_its_oxygens_on_Hf": 0.45}}, "Si_O_Si_bridges": 42, "oxygens_on_one_Si": 12, "O_O_bonds": 0}, "structure_from_the_learned_potentials": {"cell_angstrom": [10.5, 10.5, 28.0], "elements": "O Si O Si O O O O O O Si O Si O O O O Si O Si O O O Si O O Si O O O O Si Si Si O O Si O Si O O O O O O O Si Si Si O Si O Si Si O Si O O O O Si O Si Si O O O O O O Si O O Hf O O Hf Hf Hf Hf O Hf O O Hf O Hf Hf Hf Hf O Hf O O O Hf O O Hf Hf O O O O O O O O O O O Hf Hf O O O O O Hf O Hf Hf O Hf Hf O O O Hf O O O O O O O Hf O O O O O O O Ba Ba O Ba O O Ba O", "tags": "01110011101001001010010001100110000011100011000111010000011110111111101121121222211212222111122112211222212212121121222121121112222112111112121111111111", "positions_angstrom": [[3.092, 1.121, 7.616], [0.945, 9.158, 10.432], [5.43, 6.216, 9.579], [6.274, 1.485, 11.047], [2.183, 6.984, 5.825], [3.866, 6.94, 7.865], [1.676, 2.193, 9.72], [10.197, 8.446, 9.669], [3.035, 3.26, 11.767], [9.058, 6.115, 8.534], [4.33, 3.348, 12.749], [5.565, 9.463, 7.458], [1.804, 0.98, 8.581], [0.242, 6.09, 10.597], [3.583, 2.873, 5.802], [0.832, 9.074, 6.463], [6.014, 1.817, 9.443], [8.568, 6.41, 7.024], [1.803, 10.155, 9.518], [7.041, 9.083, 8.019], [3.903, 4.361, 8.099], [9.882, 5.78, 13.181], [1.005, 6.893, 8.136], [4.42, 4.039, 6.585], [9.868, 6.897, 6.134], [6.141, 7.045, 11.946], [7.427, 3.444, 15.701], [9.535, 0.22, 5.455], [8.294, 2.97, 8.085], [1.13, 1.542, 12.301], [6.005, 0.097, 11.74], [8.001, 0.454, 5.988], [0.483, 0.132, 6.19], [3.167, 1.306, 6.011], [6.786, 10.088, 5.25], [8.024, 4.979, 6.401], [2.696, 6.795, 11.558], [7.248, 9.255, 14.556], [5.122, 6.534, 13.114], [7.524, 7.674, 7.266], [7.779, 2.079, 5.809], [0.487, 0.898, 7.637], [6.814, 8.567, 9.577], [0.433, 3.814, 11.59], [7.997, 10.326, 7.517], [5.934, 3.531, 6.791], [3.774, 6.914, 6.221], [7.359, 2.85, 9.435], [1.586, 2.69, 11.281], [2.05, 8.147, 11.003], [7.532, 3.424, 6.733], [3.802, 7.356, 12.603], [3.947, 5.738, 8.972], [5.308, 9.598, 5.861], [4.627, 8.132, 5.509], [0.841, 7.464, 6.612], [4.285, 0.281, 5.443], [7.039, 4.295, 9.901], [7.894, 1.976, 10.845], [0.19, 9.777, 11.738], [0.573, 0.21, 13.046], [4.343, 5.45, 5.757], [10.282, 6.842, 9.27], [6.651, 6.988, 10.296], [8.526, 2.962, 16.763], [1.861, 5.863, 12.563], [0.733, 4.454, 15.487], [3.034, 5.833, 10.287], [9.668, 0.42, 13.884], [1.712, 0.873, 5.378], [0.427, 5.378, 12.03], [8.172, 4.541, 14.796], [3.886, 3.098, 20.743], [8.219, 0.275, 15.4], [2.593, 6.463, 17.113], [9.087, 8.345, 22.698], [8.75, 9.958, 18.484], [10.384, 3.094, 22.326], [2.472, 8.346, 21.225], [5.136, 3.094, 22.328], [6.607, 10.094, 20.936], [6.593, 7.996, 16.131], [8.117, 6.799, 16.603], [9.136, 6.593, 20.74], [8.884, 6.681, 18.565], [9.086, 1.347, 22.698], [10.384, 6.593, 22.326], [10.385, 10.093, 22.327], [7.721, 1.344, 21.222], [1.584, 4.594, 17.317], [5.139, 7.904, 17.49], [9.111, 3.074, 18.629], [8.2, 1.326, 19.102], [9.136, 10.093, 20.74], [3.838, 8.347, 22.701], [9.837, 5.802, 15.28], [0.263, 7.56, 15.506], [3.837, 4.851, 22.702], [2.471, 4.847, 21.226], [4.026, 6.616, 18.578], [4.848, 4.912, 13.009], [1.028, 4.844, 22.748], [3.837, 1.347, 22.7], [9.087, 4.846, 22.699], [1.359, 6.596, 20.937], [10.474, 5.888, 17.578], [9.137, 3.094, 20.74], [6.28, 8.343, 22.746], [2.809, 1.323, 19.041], [6.609, 3.094, 20.937], [10.175, 8.397, 18.425], [5.135, 10.093, 22.327], [4.842, 2.216, 16.019], [7.734, 8.272, 19.121], [6.28, 1.344, 22.749], [1.748, 10.205, 13.968], [1.358, 3.094, 20.939], [1.358, 10.096, 20.938], [7.722, 4.844, 21.222], [6.983, 1.895, 15.08], [2.471, 1.345, 21.226], [1.203, 7.992, 17.182], [7.317, 9.769, 17.005], [7.721, 8.345, 21.223], [3.617, 10.252, 18.212], [9.643, 0.237, 16.829], [5.261, 1.81, 18.001], [3.886, 10.095, 20.742], [5.135, 6.593, 22.326], [6.607, 6.594, 20.935], [3.887, 6.597, 20.742], [8.188, 4.832, 19.062], [2.857, 8.365, 19.052], [1.029, 8.344, 22.75], [2.628, 4.807, 19.116], [3.236, 3.272, 16.881], [4.22, 3.297, 18.755], [5.187, 5.001, 18.689], [5.977, 3.903, 16.169], [1.029, 1.343, 22.75], [4.216, 0.3, 16.204], [6.28, 4.843, 22.748], [2.026, 9.78, 17.101], [5.594, 2.675, 11.979], [1.255, 1.437, 15.963], [8.131, 9.082, 12.009], [4.077, 2.497, 14.1], [4.239, 9.937, 13.639], [5.564, 7.093, 14.548], [8.151, 6.731, 10.741], [7.8, 4.458, 12.173], [0.484, 3.107, 18.109]]}, "structure_after_r2SCAN": {"cell_angstrom": [10.5, 10.5, 28.0], "elements": "O Si O Si O O O O O O Si O Si O O O O Si O Si O O O Si O O Si O O O O Si Si Si O O Si O Si O O O O O O O Si Si Si O Si O Si Si O Si O O O O Si O Si Si O O O O O O Si O O Hf O O Hf Hf Hf Hf O Hf O O Hf O Hf Hf Hf Hf O Hf O O O Hf O O Hf Hf O O O O O O O O O O O Hf Hf O O O O O Hf O Hf Hf O Hf Hf O O O Hf O O O O O O O Hf O O O O O O O Ba Ba O Ba O O Ba O", "tags": "01110011101001001010010001100110000011100011000111010000011110111111101121121222211212222111122112211222212212121121222121121112222112111112121111111111", "positions_angstrom": [[3.092, 1.121, 7.616], [0.997, 9.142, 10.377], [5.436, 6.213, 9.557], [6.372, 1.423, 11.019], [2.183, 6.984, 5.825], [3.866, 6.94, 7.865], [1.679, 2.138, 9.74], [10.211, 8.41, 9.69], [3.109, 3.304, 11.656], [9.058, 6.115, 8.534], [4.383, 3.297, 12.662], [5.565, 9.463, 7.458], [1.804, 0.98, 8.581], [0.274, 5.998, 10.519], [3.583, 2.873, 5.802], [0.832, 9.074, 6.463], [6.094, 1.736, 9.415], [8.568, 6.41, 7.024], [1.861, 10.086, 9.42], [7.041, 9.083, 8.019], [3.903, 4.361, 8.099], [9.868, 5.772, 13.052], [1.005, 6.893, 8.136], [4.42, 4.039, 6.585], [9.868, 6.897, 6.134], [6.1, 7.1, 11.905], [7.686, 3.116, 15.438], [9.535, 0.22, 5.455], [8.294, 2.97, 8.085], [1.348, 1.542, 12.375], [6.163, 0.024, 11.701], [8.001, 0.454, 5.988], [0.483, 0.132, 6.19], [3.167, 1.306, 6.011], [6.786, 10.088, 5.25], [8.024, 4.979, 6.401], [2.689, 6.764, 11.574], [7.528, 9.125, 14.503], [5.157, 6.481, 13.082], [7.524, 7.674, 7.266], [7.779, 2.079, 5.809], [0.487, 0.898, 7.637], [6.829, 8.564, 9.569], [0.458, 3.736, 11.569], [7.997, 10.326, 7.517], [5.934, 3.531, 6.791], [3.774, 6.914, 6.221], [7.377, 2.834, 9.431], [1.66, 2.67, 11.286], [2.054, 8.131, 11.036], [7.532, 3.424, 6.733], [3.788, 7.263, 12.656], [3.947, 5.738, 8.972], [5.308, 9.598, 5.861], [4.627, 8.132, 5.509], [0.841, 7.464, 6.612], [4.285, 0.281, 5.443], [7.004, 4.269, 9.885], [7.96, 1.993, 10.825], [0.252, 9.895, 11.602], [0.736, 0.164, 12.969], [4.343, 5.45, 5.757], [10.291, 6.82, 9.255], [6.638, 7.003, 10.282], [8.638, 2.32, 16.506], [1.844, 5.802, 12.534], [1.056, 4.325, 15.215], [3.041, 5.843, 10.283], [9.874, 0.376, 13.857], [1.712, 0.873, 5.378], [0.434, 5.308, 11.954], [8.637, 4.172, 14.711], [4.206, 2.784, 20.505], [8.47, 0.193, 15.376], [2.896, 6.197, 16.844], [9.407, 8.031, 22.46], [9.071, 9.658, 18.321], [10.703, 2.78, 22.088], [2.792, 8.032, 20.987], [5.455, 2.78, 22.09], [6.927, 9.78, 20.698], [6.846, 7.898, 16.017], [8.35, 6.624, 16.395], [9.456, 6.279, 20.502], [9.161, 6.398, 18.334], [9.406, 1.033, 22.46], [10.703, 6.279, 22.088], [10.705, 9.779, 22.089], [8.04, 1.03, 20.984], [1.875, 4.351, 17.045], [5.313, 7.895, 17.39], [9.333, 2.753, 18.367], [8.491, 1.019, 18.918], [9.455, 9.779, 20.502], [4.158, 8.033, 22.463], [10.101, 5.632, 15.112], [0.526, 7.39, 15.298], [4.157, 4.537, 22.464], [2.791, 4.533, 20.988], [4.284, 6.357, 18.346], [4.929, 4.857, 12.942], [1.348, 4.53, 22.51], [4.157, 1.033, 22.462], [9.407, 4.532, 22.461], [1.678, 6.282, 20.699], [10.762, 5.662, 17.324], [9.457, 2.78, 20.502], [6.6, 8.029, 22.508], [3.251, 0.992, 18.763], [6.929, 2.78, 20.699], [10.465, 8.084, 18.254], [5.455, 9.779, 22.089], [5.122, 2.057, 15.764], [8.008, 7.961, 18.89], [6.599, 1.03, 22.511], [1.908, 10.001, 13.782], [1.678, 2.78, 20.701], [1.678, 9.782, 20.7], [8.041, 4.53, 20.984], [7.129, 1.672, 14.712], [2.79, 1.032, 20.988], [1.47, 7.699, 16.974], [7.565, 9.626, 16.929], [8.04, 8.031, 20.985], [3.943, 9.815, 17.948], [9.982, -0.068, 16.715], [5.768, 1.864, 17.669], [4.206, 9.782, 20.504], [5.454, 6.28, 22.088], [6.927, 6.28, 20.697], [4.207, 6.283, 20.504], [8.48, 4.516, 18.783], [3.048, 8.034, 18.843], [1.349, 8.031, 22.512], [2.904, 4.563, 18.876], [3.502, 3.045, 16.677], [4.512, 3.048, 18.517], [5.46, 4.787, 18.401], [6.268, 3.759, 15.767], [1.349, 1.03, 22.512], [4.563, 0.114, 16.052], [6.599, 4.529, 22.51], [2.373, 9.439, 16.821], [5.639, 2.602, 11.912], [1.585, 1.153, 15.862], [8.281, 9.011, 11.98], [4.105, 2.406, 13.974], [4.4, 9.793, 13.498], [5.688, 7.017, 14.497], [8.129, 6.692, 10.732], [7.76, 4.439, 12.17], [0.681, 2.887, 17.806]]}, "run_times": ["melt and quench of 2 cells with the learned potential PET-MAD, 64 runs (152 atoms): 2,449 to 5,325 s each on 4 vCPUs (AMD EPYC, Intel Xeon).", "r²SCAN relaxation, 127 runs (152 atoms): 85 to 1,193 s each on 16 vCPUs (AMD EPYC, Intel Xeon).", "HSE06 single point, 4 runs (152 atoms): 328 to 542 s each on 16 vCPUs (AMD EPYC)."]}